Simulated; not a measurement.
{"formula": "Li4PbCu3F12", "space_group": "Im-3", "property": "magnetic ground state among collinear orders", "method": {"name": "r²SCAN+U (U = 3 eV on Cu)", "program": "dft", "known_error": "It can choose the wrong order, or give one to a crystal that really has none, and on three antiferromagnets of divalent Cu in our tests, r²SCAN with a U made the strongest coupling 1.3 to 1.9 times the measured one. Its competing phases and elements may have used any of our builds. Put on one zero, their energies agreed within 0.13 meV per atom in nine of ten, but about one magnetic run in fifty ended in another state."}, "notes": ["The moments are spins alone, and a site's is that within a sphere whose radius is about 0.4 of its atom's shortest bond.", "The values with spin–orbit coupling rest on a further run, with no atom moved and the spins started along c. All the others leave it out.", "In our tests on five chlorides and bromides, the gap in r²SCAN with a U was up to 1.5 eV too narrow. We have tested no fluoride, whose gap may be several eV too narrow.", "Where Cu is beyond divalent, the gap and the moments can be false: r²SCAN with a U gave both to LaCuO₃, whose films are paramagnetic metals (Wang et al., arXiv:2504.07369, 2025)."], "caution": "Some of these results are doubtful; see the notes after them.", "values": {"magnetic_order": "ferromagnetic", "kind_of_order_is_decided_in_this_method": false, "net_moment_μB_per_formula_unit": 3.0, "magnetisation_T": 0.17, "site_moments_μB": {"Cu": 0.79, "F": 0.05}, "with_spin_orbit": {"sizes_of_spin_moments_μB": {"Cu": 0.79}, "net_spin_moment_μB_per_formula_unit": 3.0}, "without_it_on_the_same_k_points": {"sizes_of_spin_moments_μB": {"Cu": 0.79}, "net_spin_moment_μB_per_formula_unit": 3.0}, "list_of_orders": [{"order": "parallel spins", "energy_meV_per_magnetic_atom": 0}, {"order": "spins opposed in all of the Cu–Cu pairs at 3.72 Å", "energy_meV_per_magnetic_atom": 0.1}, {"order": "spins opposed in 2/3 of the Cu–Cu pairs at 3.72 Å", "energy_meV_per_magnetic_atom": 0.3}, {"order": "spins opposed in 1/3 of the Cu–Cu pairs at 3.72 Å", "energy_meV_per_magnetic_atom": 0.4}]}, "structure": {"cell": {"a": 7.446}, "sites": [["Li", "8c", 0.25, 0.25, 0.25], ["Pb", "2a", 0, 0, 0], ["Cu", "6b", 0, 0.5, 0.5], ["F", "24g", 0, 0.175, 0.3133]], "relaxed_in": "r²SCAN+U (U = 3 eV on Cu)", "starting_structure": "a calculated one from the Alexandria database"}, "ground_state": {"method": "r²SCAN+U", "program": "dft", "energy_above_hull_meV_per_atom": 0}, "notes_on_the_results": {"notes": ["By their coarse meshes of k-points, the list's energies can be several meV off.", "The lowest orders that were compared lie within 1 meV per magnetic atom of each other, so in this method the crystal would order only below about 10 K, if at all, unless other pairs of spins couple more strongly.", "The magnetic order is undecided, since the lowest states are too close to rank with confidence. One of them has opposed spins and no net moment, and the values are for another.", "This is the lowest state found from five collinear starts. The list's distances and energies, per Cu, are from rougher runs with fewer k-points, on the structure relaxed from parallel spins. With the full k-points, and relaxed only where that promised a gain, the best other state lies 0.1 meV per Cu higher. The gap depends on the order: in r²SCAN+U and on the same k-points, another state, with opposed spins and no net moment, has a gap that is 0.08 eV wider. The list leaves out the state without moments, which lies at +1032.", "The electrons with a U may settle in several states, and this is the lowest that a search found in this cell."]}}